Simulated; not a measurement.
{"formula": "Nb3Mn2Ru", "space_group": "P4/mmm", "property": "optical response and colour of a metal", "method": {"name": "r²SCAN", "program": "dft", "known_error": "In our tests on 21 metals, its reflectance near 633 nm missed the measured one by 4 percentage points in the median, but by 19 to 28 in copper, TiN and AuAl₂, and in an earlier test by 38 in VN."}, "notes": ["The spectrum is that of independent particles, without local fields or spin–orbit coupling. The free electrons' damping isn't calculated, but taken as 0.1 eV. The transitions between bands are smeared by 0.1 eV, and their lifetimes, which would smooth peaks and dips, are left out.", "A reflectance is a flat surface's at normal incidence, and the colour is that of its mirror reflection in daylight. They and ε are means over polarisations. The film is free-standing and has that mean ε, and the sunlight is AM1.5G. The sphere is far smaller than the wavelength, and a value for a range is a mean over photon energy.", "The lowest plasmon is taken as the first energy at which ε₁ rises through zero with an ε₂ under 2, or under 5 if that zero is sharp. The strongest peak of energy loss can lie far higher. Over 8 eV ε₁ often grazes zero, so the plasmon can be many eV wide, and another zero could have counted. Its energy hasn't been tested against measurement."], "structure": {"cell": {"a": 3.084, "c": 9.292}, "sites": [["Nb", "1a", 0, 0, 0], ["Nb", "2g", 0, 0, 0.3233], ["Mn", "2h", 0.5, 0.5, 0.1657], ["Ru", "1d", 0.5, 0.5, 0.5]], "relaxed_in": "r²SCAN", "starting_structure": "a calculated one from the Alexandria database"}, "values": {"unscreened_plasma_energy_of_free_electrons_eV": 4.39, "least_unscreened_plasma_energy_over_polarisations_eV": 3.79, "polarisation_of_plasmon_and_onset": "across c", "lowest_plasmon_eV": 10.78, "interband_onset_eV": null, "reflectance_percent": {"450 nm": 60, "550 nm": 62, "633 nm": 61, "650 nm": 60}, "permittivity_at_633_nm": {"ε1": 18, "ε2": 41}, "interband_ε2": {"0.5 eV": 53, "0.75 eV": 32, "1 eV": 27, "1.25 eV": 27, "1.5 eV": 30, "2 eV": 42, "3 eV": 27, "5 eV": 20}, "colour_CIELAB": {"L*": 83, "a*": -1, "b*": 1, "C*": 1}, "sunlight_absorbed_by_an_opaque_piece_percent": 40, "daylight_through_a_10_nm_film_percent": 10, "width_of_hyperbolic_range_eV": 0.0, "absorption_of_a_small_sphere_in_water_um2_per_um3": {"400 to 700 nm": 7.4, "700 to 1350 nm": 3.3}, "mean_interband_ε2_from_800_to_2500_nm": 31}, "ground_state": {"method": "r²SCAN", "program": "dft", "energy_above_hull_meV_per_atom": 85, "magnetic_order": "none"}, "notes_on_the_results": {"notes": ["The free electrons' plasma energy is 4.39 eV (4.7 across c and 3.8 along c). The plasmon is given for light polarised across c, where the crystal conducts best. That polarisation's ε₁ first rises through zero at 0.91 eV, but with an ε₂ of 30 that is too damped to count as a plasmon. The lowest zero that is sharp, or has little loss, is the plasmon at 10.78 eV.", "Up to 8 eV, the mean ε₂ of the transitions between bands has a local peak of 42 at 2.1 eV. For light polarised across c, the ε₂ of the transitions between bands is already over 1 at 0.3 eV, the lowest energy that is looked at, so no onset is given. A clear window, in which it stays under 1 just above the plasmon, is looked for only where the plasmon lies under 5 eV.", "The absorption of a small sphere of it in water has no strong, clear peak between 0.5 and 5 eV, but rises to 24 μm² per μm³ by 5 eV. The sphere's plasmon needs ε₁ near −3.5 and a small ε₂.", "From 3.02 eV to 3.30 eV, ε₁ is negative for one polarisation and positive for another, and that is the widest of several such stretches. But to count as hyperbolic it has to be larger in size than ε₂ in both, and no such range is 0.05 eV wide. Within that stretch it comes nearest at 3.16 eV, where ε is 1.0 + 27i across c and −1.8 + 26i along c."]}, "run_times": {"this_property": ["r²SCAN single point with independent-particle optics (6 atoms, 726 k-points, 363-point k-mesh for the optics, 102 bands, k·p interpolation between the k-points): 62 s on 4 vCPUs (AMD EPYC)."]}}